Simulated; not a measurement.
{"formula": "Co2RuIr2", "space_group": "C2/m", "property": "altermagnetism and spin splitting", "method": {"name": "r²SCAN", "program": "dft", "known_error": "Its classing of a given order agreed with a second analysis for all 137 antiferromagnets in our tests, so it is as sure as the calculated order and structure."}, "notes": ["The values leave out spin–orbit coupling.", "The remaining notes are on the crystal's structure and ground state.", "r²SCAN puts the magnetic metals Cr, Fe and Co too low in energy beside many of their compounds, so one that has been made can seem unstable, most of all where that element is among its competing phases.", "r²SCAN can give a metal moments that are too large, or that the real one lacks, and can choose the wrong order."], "caution": "The crystal's structure or ground state is in some doubt; see the notes after the results.", "structure": {"cell": {"a": 8.258, "b": 3.69, "c": 5.894, "beta": 134.56}, "sites": [["Co", "4i", 0.389, 0, 0.185], ["Ru", "2a", 0, 0, 0], ["Ir", "4i", 0.1964, 0, 0.5995]], "relaxed_in": "r²SCAN", "starting_structure": "a calculated one from the Alexandria database"}, "values": {"is_altermagnet": false, "largest_spin_moment_within_a_sphere_μB": 1.8}, "ground_state": {"method": "r²SCAN", "program": "dft", "energy_above_hull_meV_per_atom": 113, "magnetic_order": "antiferromagnetic"}, "notes_on_the_results": {"notes": ["In the calculated order, spins are parallel out to 3.69 Å, and opposed in all of the Co–Co pairs at 3.71 Å and in all at 4.52 Å. The real crystal's pattern can be another.", "It isn't an altermagnet, since a translation takes one spin's atoms to the other's, which makes the two spins' bands the same at every k-point. None of the orders that were searched is one.", "The remaining notes are on the crystal's structure and ground state.", "Against the structure on which the magnetic orders were first compared, the lowest one's relaxation strains the crystal by up to 1.2% and shifts atoms by up to 0.06 Å."]}}